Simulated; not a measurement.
{"formula": "Na6PtGe2", "space_group": "R-3m", "property": "relaxed structure and formation energy", "method": {"name": "r²SCAN", "program": "dft", "known_error": "On alloys and other crystals with few anions or none in our tests, it missed measured formation enthalpies by 0.05 eV per atom and volumes by 1.5% on average. Its competing phases and elements may have used any of our builds. Put on one zero, their energies agreed within 0.13 meV per atom in nine of ten, but about one magnetic run in fifty ended in another state."}, "notes": ["A learned potential took the relaxation's first steps, and DFT finished it. No distortion of lower symmetry was looked for, except any that an order of spins or orbitals brings, so the crystal may be unstable against one.", "The values with spin–orbit coupling rest on a further run, with no atom moved. All the others leave it out.", "The hull is built from a list of measured and predicted phases of these elements, in the same method. Most of those were relaxed by a learned potential and then loosely by DFT, which in a few left the potential's cell as it was.", "In our tests the cohesive energies of 22 transition metals missed by 0.4 eV per atom on average, and a compound carries its elements' errors in proportion.", "The states at the Fermi level are averaged over about 0.1 eV.", "A label such as Na1 counts that element's sites, in the structure's order.", "The formation energy is relative to bcc Na, fcc Pt and diamond Ge.", "Our list of phases has no other structure of this formula, so none was compared."], "structure": {"cell": {"a": 5.132, "c": 28.503}, "sites": [["Na", "6c", 0, 0, 0.1909], ["Na", "6c", 0, 0, 0.3044], ["Na", "6c", 0, 0, 0.415], ["Pt", "3a", 0, 0, 0], ["Ge", "6c", 0, 0, 0.0836]], "relaxed_in": "r²SCAN", "before_relaxation": {"source": "a calculated one from the Alexandria database", "space_group": "R-3m", "cell": {"a": 5.192, "c": 28.641}, "sites": [["Na", "6c", 0, 0, 0.1908], ["Na", "6c", 0, 0, 0.305], ["Na", "6c", 0, 0, 0.4179], ["Pt", "3a", 0, 0, 0], ["Ge", "6c", 0, 0, 0.0838]]}}, "values": {"formation_energy_eV_per_atom": -0.239, "energy_above_hull_meV_per_atom": 14, "cohesive_energy_eV_per_atom": 2.45, "band_gap_eV": 0.0, "states_at_fermi_level_per_eV_per_atom": 0.2, "unenhanced_sommerfeld_coefficient_mJ_per_K2_per_mol_of_atoms": 0.46, "density_g_per_cm3": 3.67, "volume_Å3_per_atom": 24.07, "magnetic_order": "none", "formation_energy_with_spin_orbit_eV_per_atom": -0.232, "band_gap_with_spin_orbit_eV": 0.0, "states_at_fermi_level_with_spin_orbit_per_eV_per_atom": 0.2, "dimensions_of_bonding": 3, "is_polar": false, "nearest_neighbours_Å": {"Pt–Ge": 2.38, "Na–Ge": 2.96, "Na–Pt": 3.08}, "neighbours": {"Na1": "4 Ge (1 at 3.06 and 3 at 3.40 Å) and 7 Na (1 at 3.23, 3 at 3.27 and 3 at 3.43 Å)", "Na2": "3 Pt at 3.08 Å, 8 Na at 3.15 to 3.39 Å and 3 Ge at 3.35 Å", "Na3": "3 Ge at 2.96 Å and 7 Na (1 at 3.15, 3 at 3.32 and 3 at 3.43 Å)", "Pt": "2 Ge at 2.38 Å (180° apart) and 6 Na at 3.08 Å", "Ge": "1 Pt at 2.38 Å and 10 Na at 2.96 to 3.40 Å"}, "lowest_mixture_of_other_formulas": [{"formula": "Na3PtGe", "space_group": "P6_3/mmc", "share_of_atoms": 0.556, "formation_energy_eV_per_atom": -0.369, "structure_is_by_analogy": true}, {"formula": "Na11Ge6", "space_group": "Cmcm", "share_of_atoms": 0.315, "formation_energy_eV_per_atom": -0.151, "structure_is_by_analogy": true}, {"formula": "Na", "share_of_atoms": 0.13}], "energy_above_that_mixture_meV_per_atom": 14}, "notes_on_the_results": {"notes": ["The relaxed crystal is itself among the listed phases, one from Alexandria.", "No lower state came from starting with parallel or opposed spins.", "Its electrons could fill whole bands, but these overlap the next by at least 1.44 eV."]}, "run_times": {"relaxation_and_ground_state": ["The learned potential PET-MAD, first guess at the structure, which DFT may not use (9 atoms): 18 s on 4 vCPUs (AMD EPYC).", "r²SCAN single point, 6 runs (9 atoms): from 8 s (196 k-points, light settings) to 16 s (196 k-points, spin-polarised, light settings) on 4 vCPUs (Intel Xeon), summing to 75 s.", "r²SCAN single point, 3 runs (18 atoms, spin-polarised, light settings): from 12 s (100 k-points) to 14 s (98 k-points) on 16 vCPUs (Intel Xeon), summing to 39 s.", "r²SCAN relaxation (9 atoms, 196 k-points, 6 steps): 9 s on 16 vCPUs (Intel Xeon).", "r²SCAN single point with band energies (9 atoms, 256 k-points, bands at 150 k-points): 7 s on 16 vCPUs (Intel Xeon).", "r²SCAN single point with density of states (9 atoms, 100 k-points, 800-point k-mesh for the density of states): 13 s on 4 vCPUs (Intel Xeon).", "r²SCAN+SOC single point with density of states (9 atoms, 100 k-points, 800-point k-mesh for the density of states): 22 s on 16 vCPUs (Intel Xeon).", "Together these used 28 vCPU-minutes."]}}